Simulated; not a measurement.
{"formula": "Y2Fe2Ga2C", "space_group": "C2/m", "property": "orbital make-up of the electronic states", "method": {"name": "r²SCAN, with Löwdin's projections of the states", "program": "our DFT code", "known_error": "In our tests on 61 crystals, our DFT code and VASP agreed within 0.05 eV on a centre and 1 point on a share nine times in ten, but another choice of orbitals often changes a share by 10 to 60% of itself, and typically moves a centre by 0.1 eV, or by 0.3 for an early metal's d and 0.7 for a metal's p."}, "notes": ["Our DFT code projects the states on free atoms' orbitals, made orthogonal by Löwdin's method, and our own script averages over energy, so counts and shares are approximate.", "A shell's centre is the mean energy of the middle 80% of its filled states, over all its element's atoms, and its marks are the means around their 10% and 90% points. Its count includes its share of the bonds, so a formally empty shell has one too.", "Energies are from the Fermi level, and states are counted down to −12 eV, or −17 for Y 4d, Ga 4s, Ga 4p and C 2p. A shell may have gaps between its marks, so its centre is a mean and needn't be a level. Weight in a distant band can pull a mark far out, and the centre too.", "Densities of states are of both spins, and are converged to about 5%, except beside narrow peaks and in dips. Those at the Fermi level are averaged over about 0.1 eV, so beside a steep edge they take in its tail.", "The rest of the states lies in shells that aren't named, such as most elements' outer s, or in no orbital, as between the atoms. Most metals' empty p shells aren't projected on, so their neighbours' counts and shares take in part of that weight.", "The d shell of Y is wide enough to take in part of the neighbours' states, so its weight in the filled states and at the Fermi level can be too high.", "The remaining notes are on the crystal's structure and ground state.", "r²SCAN puts the magnetic metals Cr, Fe and Co too low in energy beside many of their compounds, so one that has been made can seem unstable, most of all where that element is among its competing phases.", "r²SCAN can give a metal moments that are too large, or that the real one lacks, and can choose the wrong order."], "values": {"filled_shells": {"Y 4d": {"electrons_per_atom": 2.1, "centre_eV": null, "lower_mark_eV": null, "upper_mark_eV": -0.4}, "Fe 3d": {"electrons_per_atom": 6.6, "centre_eV": -2.61, "lower_mark_eV": -4.4, "upper_mark_eV": -0.8}, "Ga 4s": {"electrons_per_atom": 1.2, "centre_eV": -6.68, "lower_mark_eV": -8.3, "upper_mark_eV": -3.0}, "Ga 4p": {"electrons_per_atom": 2.5, "centre_eV": -2.34, "lower_mark_eV": -5.6, "upper_mark_eV": -0.6}, "C 2p": {"electrons_per_atom": 3.4, "centre_eV": -3.27, "lower_mark_eV": -4.6, "upper_mark_eV": -1.2}}, "states_at_the_fermi_level_per_eV_per_atom": 0.56, "mean_states_per_eV_per_atom_in_ranges_from_the_fermi_level": {"−1.5 to 0 eV": 0.72, "−0.3 to 0 eV": 0.61, "0 to 0.3 eV": 0.44, "0 to 1.5 eV": 0.53}, "shares_at_the_fermi_level_percent": {"Fe 3d": 38, "Y 4d": 30, "Ga 4p": 21, "C 2p": 5, "Ga 4s": 1, "the rest": 5}, "states_at_the_fermi_level_per_eV_per_atom_of_its_element": {"Y 4d": 0.59, "Fe 3d": 0.75, "Ga 4s": 0.026, "Ga 4p": 0.41, "C 2p": 0.18}}, "structure": {"cell": {"a": 10.877, "b": 3.708, "c": 7.227, "beta": 126.04}, "sites": [["Y", "4i", 0.4369, 0, 0.7208], ["Fe", "4i", 0.1953, 0, 0.0696], ["Ga", "4i", 0.145, 0, 0.6748], ["C", "2a", 0, 0, 0]], "relaxed_in": "r²SCAN", "starting_structure": "a calculated one, made by putting other elements into a structure from the Materials Project or the Crystallography Open Database and relaxing it with the learned potential PET-OMat"}, "ground_state": {"method": "r²SCAN", "program": "our DFT code", "energy_above_hull_meV_per_atom": 21, "magnetic_order": "antiferromagnetic"}, "notes_on_the_results": {"notes": ["Part of Y 4d lies far down, among the s bands, which pull its lower mark down to −7.8 eV, and can pull its centre too, which comes out at −2.51 eV, so neither is given as a value.", "Within 1.5 eV of the Fermi level the density of states, per eV and atom and averaged over about 0.1 eV, is highest (1.00) at the lower end of that range. Within 1.5 eV of the Fermi level it is lowest (0.36) at −0.40 eV."]}, "run_times": {"this_property": ["Our DFT code, r²SCAN single point with density of states (14 atoms, 200 k-points, 1,296-point k-mesh for the density of states, spin-polarised): 93 s on 16 vCPUs (AMD EPYC)."]}}